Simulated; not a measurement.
{"formula": "Ba2Cu2O3", "space_group": "C2/m", "property": "shifts of the vibrations at Γ with pressure", "method": {"name": "harmonic modes at Γ, from force constants by perturbation theory in r²SCAN, in cells with 2% less and more volume, with the shape and atoms relaxed", "program": "The DFT code, with our own scripts for the modes and their slopes", "known_error": "In our tests on 14 insulators without moments, half of 62 measured slopes, all under 10 cm⁻¹ per GPa, were met within 0.4, and nine in ten within 1.1."}, "notes": ["A Grüneisen parameter is −d ln ν/d ln V, and a slope is that times the frequency over the bulk modulus, both at zero pressure and 0 K.", "In our tests, two codes' Grüneisen parameters differed by up to 0.15 for lines above 170 cm⁻¹, and mostly by up to 0.4 for those from 90 to 150, and none under 90 was compared. For a line near 90 cm⁻¹ that pressure softens fast, they were −5.9 and −4.4.", "Polar modes are taken at their transverse frequencies.", "The cell's angles change too, so the axes' changes needn't add up to the volume's.", "The remaining notes are on the crystal's structure and ground state.", "r²SCAN binds monovalent Cu in oxides too weakly against divalent Cu and the metal, by about 0.1 eV for each Cu atom in our test against measurement. So it makes Cu₂O unstable against CuO and Cu, though the real one is stable.", "r²SCAN puts Cu's and Ag's filled d levels too high, so such a compound's gap is typically 0.8 to 1.5 eV too narrow, and can close."], "values": {"highest_mode_slope_cm-1_per_GPa": 4.7, "highest_mode_gruneisen_parameter": 0.3, "least_gruneisen_parameter_of_modes_from_50_cm-1": -2.1, "modes": [{"frequency_cm-1": 54, "symmetry": "Ag", "allowed_in": "Raman", "gruneisen_parameter": -2.1, "slope_cm-1_per_GPa": -2.3, "kinetic_energy_and_motion": "Ba 79%, Cu 17%"}, {"frequency_cm-1": 77, "symmetry": "Bg", "allowed_in": "Raman", "gruneisen_parameter": 0.8, "slope_cm-1_per_GPa": 1.3, "kinetic_energy_and_motion": "Ba 86%"}, {"frequency_cm-1": 99, "symmetry": "Au", "allowed_in": "infrared", "gruneisen_parameter": 6.8, "slope_cm-1_per_GPa": 13.9, "kinetic_energy_and_motion": "O 46%, Cu 30%, Ba 24%"}, {"frequency_cm-1": 109, "symmetry": "Bu", "allowed_in": "infrared", "gruneisen_parameter": 2.3, "slope_cm-1_per_GPa": 5.1, "kinetic_energy_and_motion": "Cu 60%, Ba 34%"}, {"frequency_cm-1": 123, "symmetry": "Ag", "allowed_in": "Raman", "gruneisen_parameter": 0.4, "slope_cm-1_per_GPa": 0.9, "kinetic_energy_and_motion": "Cu 79%, Ba 20%"}, {"frequency_cm-1": 125, "symmetry": "Au", "allowed_in": "infrared", "gruneisen_parameter": 2.2, "slope_cm-1_per_GPa": 5.7, "kinetic_energy_and_motion": "O 53%, Cu 38%; bends Cu₂O₃ groups"}, {"frequency_cm-1": 125, "symmetry": "Bg", "allowed_in": "Raman", "gruneisen_parameter": 0.8, "slope_cm-1_per_GPa": 2.1, "kinetic_energy_and_motion": "Cu 85%; turns Cu₂O₃ groups"}, {"frequency_cm-1": 135, "symmetry": "Ag", "allowed_in": "Raman", "gruneisen_parameter": 1.2, "slope_cm-1_per_GPa": 3.3, "kinetic_energy_and_motion": "Ba 96%"}, {"frequency_cm-1": 139, "symmetry": "Bu", "allowed_in": "infrared", "gruneisen_parameter": 0.9, "slope_cm-1_per_GPa": 2.6, "kinetic_energy_and_motion": "Cu 44%, Ba 38%, O 17%; shifts Cu₂O₃ groups"}, {"frequency_cm-1": 164, "symmetry": "Bu", "allowed_in": "infrared", "gruneisen_parameter": 3.1, "slope_cm-1_per_GPa": 10.6, "kinetic_energy_and_motion": "O 88%; bends Cu₂O₃ groups"}, {"frequency_cm-1": 240, "symmetry": "Au", "allowed_in": "infrared", "gruneisen_parameter": 0.73, "slope_cm-1_per_GPa": 3.6, "kinetic_energy_and_motion": "O 91%; bends Cu₂O₃ groups"}, {"frequency_cm-1": 250, "symmetry": "Bg", "allowed_in": "Raman", "gruneisen_parameter": 0.55, "slope_cm-1_per_GPa": 2.9, "kinetic_energy_and_motion": "O 91%; bends Cu₂O₃ groups"}, {"frequency_cm-1": 252, "symmetry": "Ag", "allowed_in": "Raman", "gruneisen_parameter": 0.8, "slope_cm-1_per_GPa": 4.2, "kinetic_energy_and_motion": "O 94%; bends Cu₂O₃ groups"}, {"frequency_cm-1": 271, "symmetry": "Ag", "allowed_in": "Raman", "gruneisen_parameter": 0.54, "slope_cm-1_per_GPa": 3.0, "kinetic_energy_and_motion": "Cu 78%, O 18%; stretches Cu–O symmetrically"}, {"frequency_cm-1": 314, "symmetry": "Bu", "allowed_in": "infrared", "gruneisen_parameter": 0.8, "slope_cm-1_per_GPa": 5.2, "kinetic_energy_and_motion": "O 95%; bends Cu₂O₃ groups"}, {"frequency_cm-1": 640, "symmetry": "Bu", "allowed_in": "infrared", "gruneisen_parameter": 0.68, "slope_cm-1_per_GPa": 9.0, "kinetic_energy_and_motion": "O 85%, Cu 15%; stretches Cu–O"}, {"frequency_cm-1": 678, "symmetry": "Ag", "allowed_in": "Raman", "gruneisen_parameter": 0.66, "slope_cm-1_per_GPa": 9.2, "kinetic_energy_and_motion": "O 82%, Cu 18%; stretches Cu–O"}, {"frequency_cm-1": 765, "symmetry": "Bu", "allowed_in": "infrared", "gruneisen_parameter": 0.3, "slope_cm-1_per_GPa": 4.7, "kinetic_energy_and_motion": "O 89%; stretches Cu–O antisymmetrically"}], "bulk_modulus_GPa": 49, "percent_change_of_axes_for_1_percent_of_volume": {"a": 0.07, "b": 0.42, "c": 0.43}}, "structure": {"cell": {"a": 13.34, "b": 4.073, "c": 5.584, "beta": 103.07}, "sites": [["Ba", "4i", 0.3659, 0, 0.7061], ["Cu", "4i", 0.0839, 0, 0.7866], ["O", "2a", 0, 0, 0], ["O", "4i", 0.17, 0, 0.59]], "relaxed_in": "r²SCAN", "starting_structure": "a calculated one from the Alexandria database"}, "ground_state": {"method": "r²SCAN", "program": "dft", "energy_above_hull_meV_per_atom": 41, "magnetic_order": "none"}, "notes_on_the_results": {"notes": ["A separate calculation of its harmonic spectrum, by frozen waves, found no imaginary mode at its own wavevectors."]}, "run_times": {"this_property": ["r²SCAN relaxation in a fixed cell, 9 runs (7 atoms, 280 k-points): from 7 s (1 step) to 18 s (5 steps) on 16 vCPUs (AMD EPYC), summing to 1.8 min.", "r²SCAN DFPT Γ-point phonons with their ground state, 3 runs (7 atoms, 120 k-points): 16 to 21 s each on 16 vCPUs (AMD EPYC), summing to 57 s.", "Together these used 43 vCPU-minutes."]}}